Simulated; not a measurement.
{"formula": "BaMg2NiIn", "space_group": "P4/mmm", "property": "orbital make-up of the electronic states", "method": {"name": "r²SCAN, with Löwdin's projections of the states", "program": "our DFT code", "known_error": "In our tests on 61 crystals, our DFT code and VASP agreed within 0.05 eV on a centre and 1 point on a share nine times in ten, but another choice of orbitals often changes a share by 10 to 60% of itself, and typically moves a centre by 0.1 eV, or by 0.3 for an early metal's d and 0.7 for a metal's p."}, "notes": ["Our DFT code projects the states on free atoms' orbitals, made orthogonal by Löwdin's method, and our own script averages over energy, so counts and shares are approximate.", "A shell's centre is the mean energy of the middle 80% of its filled states, over all its element's atoms, and its marks are the means around their 10% and 90% points. Its count includes its share of the bonds, so a formally empty shell has one too.", "Energies are from the Fermi level, and states are counted down to −12 eV, or −17 for Ba 5p, In 5s and In 5p. A shell may have gaps between its marks, so its centre is a mean and needn't be a level. Weight in a distant band can pull a mark far out, and the centre too.", "Densities of states are of both spins, and are converged to about 5%, except beside narrow peaks and in dips. Those at the Fermi level are averaged over about 0.1 eV, so beside a steep edge they take in its tail.", "The rest of the states lies in shells that aren't named, such as most elements' outer s, or in no orbital, as between the atoms. Most metals' empty p shells aren't projected on, so their neighbours' counts and shares take in part of that weight.", "The empty d shell of Ba is projected on for the shares, and not for the counts.", "The d shell of Ba is wide enough to take in part of the neighbours' states, so its weight at the Fermi level can be too high.", "These states are calculated without spin–orbit coupling, which would split Ba 5p and In 5p.", "The remaining notes are on the crystal's structure and ground state.", "r²SCAN can give a metal moments that are too large, or that the real one lacks, and can choose the wrong order."], "structure": {"cell": {"a": 5.061, "c": 4.996}, "sites": [["Ba", "1a", 0, 0, 0], ["Mg", "2e", 0, 0.5, 0.5], ["Ni", "1d", 0.5, 0.5, 0.5], ["In", "1c", 0.5, 0.5, 0]], "relaxed_in": "r²SCAN", "starting_structure": "a calculated one from the Alexandria database"}, "values": {"filled_shells": {"Ba 5p": {"electrons_per_atom": 6.0, "centre_eV": -14.02, "lower_mark_eV": -14.2, "upper_mark_eV": -13.9}, "Ni 3d": {"electrons_per_atom": 9.1, "centre_eV": -1.92, "lower_mark_eV": -2.4, "upper_mark_eV": -1.4}, "In 5s": {"electrons_per_atom": 1.6, "centre_eV": -5.5, "lower_mark_eV": -6.8, "upper_mark_eV": -3.0}, "In 5p": {"electrons_per_atom": 3.2, "centre_eV": -2.01, "lower_mark_eV": -4.6, "upper_mark_eV": -0.5}}, "states_at_the_fermi_level_per_eV_per_atom": 0.33, "mean_states_per_eV_per_atom_in_ranges_from_the_fermi_level": {"−1.5 to 0 eV": 0.49, "−0.3 to 0 eV": 0.36, "0 to 0.3 eV": 0.42, "0 to 1.5 eV": 0.44}, "shares_at_the_fermi_level_percent": {"Ba 5d": 34, "In 5p": 25, "Ni 3d": 21, "In 5s": 1, "the rest": 20}, "states_at_the_fermi_level_per_eV_per_atom_of_its_element": {"Ba 5d": 0.56, "Ni 3d": 0.35, "In 5s": 0.009, "In 5p": 0.41}}, "ground_state": {"method": "r²SCAN", "program": "our DFT code", "energy_above_hull_meV_per_atom": 101, "magnetic_order": "ferromagnetic"}, "notes_on_the_results": {"notes": ["Within 1.5 eV of the Fermi level the density of states, per eV and atom and averaged over about 0.1 eV, is highest (1.11) at the lower end of that range. Within 1.5 eV of the Fermi level it is lowest (0.29) at −0.05 eV."]}, "run_times": {"this_property": ["Our DFT code, r²SCAN single point with density of states, 4 runs (5 atoms, 7×7×7 k-mesh, 13×13×13 k-mesh for the density of states, spin-polarised): 24 to 59 s each on 16 vCPUs (Intel Xeon), summing to 3.0 min.", "Of these, the runs added for the analysis of the shells (methods run: r²SCAN) used 25 vCPU-minutes.", "Of these, the runs added for the analysis of the Fermi level (methods run: r²SCAN) used 22 vCPU-minutes.", "A calculation may also rest on runs that weren't added for it."]}}